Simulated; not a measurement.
{"formula": "Ba6RhAg2", "space_group": "P2_1/c", "property": "orbital make-up of the electronic states", "method": {"name": "r²SCAN, with Löwdin's projections of the states", "program": "our DFT code", "known_error": "In our tests on 61 crystals, our DFT code and VASP agreed within 0.05 eV on a centre and 1 point on a share nine times in ten, but another choice of orbitals often changes a share by 10 to 60% of itself, and typically moves a centre by 0.1 eV, or by 0.3 for an early metal's d and 0.7 for a metal's p."}, "notes": ["Our DFT code projects the states on free atoms' orbitals, made orthogonal by Löwdin's method, and our own script averages over energy, so counts and shares are approximate."], "caution": "Some of these results are doubtful; see the notes after them.", "values": {"filled_shells": null, "shares_at_the_fermi_level_percent": null}, "structure": {"cell": {"a": 7.893, "b": 8.816, "c": 13.756, "beta": 122.64}, "sites": [["Ba", "4e", 0.1015, 0.0413, 0.2419], ["Ba", "4e", 0.2272, 0.6968, 0.0665], ["Ba", "4e", 0.3779, 0.1686, 0.0617], ["Rh", "2a", 0, 0, 0], ["Ag", "4e", 0.3057, 0.1112, 0.7551]], "relaxed_in": "r²SCAN", "starting_structure": "a calculated one from the Open Quantum Materials Database"}, "ground_state": {"method": "r²SCAN", "program": "our DFT code", "energy_above_hull_meV_per_atom": 5, "magnetic_order": "none"}, "notes_on_the_results": {"notes": ["A run for this analysis departs from the ground state's: a moment differs by 0.19 μB. So one of the two isn't converged, or they are in different states. For that reason its figures, which follow, don't count as the crystal's values. Filled states per atom, of the shells that this analysis covers, with their centre, and in brackets their mean energies around the 10% and the 90% mark: Ba 5p, 6.0 electrons at −14.40 eV (−14.63 to −14.22); Rh 4d, 9.1 electrons at −2.06 eV (−2.20 to −1.85); Ag 4d, 9.9 electrons at −4.86 eV (−4.93 to −4.79). Energies are from the Fermi level, and states are counted down to −12 eV, or −17 for Ba 5p. A shell may have gaps between its marks, and a little weight in a distant band can pull either one far out.", "A run for this analysis departs from the ground state's: a moment differs by 0.19 μB. So one of the two isn't converged, or they are in different states. For that reason its figures, which follow, don't count as the crystal's values. States at the Fermi level, per eV and per atom of each element: Ba 5d 0.772, Rh 4d 0.143 and Ag 4d 0.018. So the states there are 70% Ba 5d, 2% Rh 4d, 1% Ag 4d and 28% in other orbitals. The d shell of Ba is wide enough to take in part of its neighbours' states, so its share can be too high. All the states, of both spins, per eV and atom: 0.738 at the Fermi level. Below it they average 0.602 over 0.3 eV and 0.521 over 1.5 eV, and above it 0.846 and 1.395. Within 1.5 eV of the Fermi level, and averaged over about 0.1 eV, that density is highest (1.97) at +1.15 eV. It is lowest (0.020) at −1.35 eV.", "The remaining notes are on the crystal's structure and ground state.", "No moments are counted, by the atomic spheres and the net moment, but the run that gives the ground state's energy is spin-polarised, which the real crystal may not be. Its spin density's absolute value adds up to 0.13 μB per atom. Other results here may be for a state without spin."]}, "run_times": {"this_property": ["Our DFT code, r²SCAN single point with density of states, 4 runs (18 atoms, 432-point k-mesh for the density of states, spin-polarised): from 19 min to 28 min (both of those: 210 k-points) on 16 vCPUs (AMD EPYC), summing to 94 min.", "Of these, the runs added for the analysis of the shells (methods run: r²SCAN) used 14 vCPU-hours.", "Of these, the runs added for the analysis of the Fermi level (methods run: r²SCAN) used 11 vCPU-hours.", "A calculation may also rest on runs that weren't added for it."]}}